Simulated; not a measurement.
{"material": "amorphous La₀.₉Ca₀.₁O₁.₂₄N₀.₁₄ on GaN", "family": "amorphous insulators on GaN and silicon carbide", "design": {"channel": "GaN", "host": "La", "guest": "Ca", "share": 0.1, "nitrogen": 0.1}, "what": "one periodic stack of amorphous La₀.₉Ca₀.₁O₁.₂₄N₀.₁₄ and GaN(0001), with two interfaces", "formula": "Ca4Ga120La36H18N126O58", "method": "Quenched from the melt with the learned potential PET-MAD, and partly relaxed in r²SCAN with the channel's inner planes held. The barriers use this stack's line-up, HSE06 edges for the channel, and dielectric-dependent PBE0 edges for the vibrating glass. The channel is two mirrored halves, whose backs are capped with hydrogen and face each other across a gap.", "check_against_measurements": {"summary": "Barriers for holes were compared with 18 photoemission values from three groups, mostly of simple oxides on GaN. A change of insulator within one group's values was 0.63 eV off, against 1.03 eV for predicting no change, but among the metal oxides alone it was hardly better than predicting no change. Barriers for electrons failed the same check (1.6 eV off, no better than no change), and oxynitrides, the interface's own dipole and the other properties are unchecked.", "properties": {"barrier for holes": {"bar": "missed, with an error in a change of 0.63 eV, where 0.5 was allowed and predicting no change gives 1.03", "least_change_taken_as_resolved": "0.65 eV"}}, "failed": {"barrier for electrons": "an error in a change of 1.63 eV, against a bar of 0.50 and 1.60 for predicting no change"}}, "known_limit": "Against 12 measured cases on GaN and SiC, ten of this method's conduction edges were within about 0.8 eV, as often high as low. MgO's was about 3 eV too low, and that of an oxide of Al and Ti 1.5 eV too high. So a change in the barrier for electrons between insulators was no better than predicting none.", "caveats": ["By our own rule, a cell is partly crystallised if its cations' strongest Bragg peak is over half a perfect crystal's. Glassy ones have 0.15 to 0.4 of it, and some lie between.", "The hybrid's gaps of these glasses can miss those of real films by about 2 eV either way. Silica's is 9.9 eV against a measured 8.9 (Afanas'ev and Stesmans, 2000), and MgO's barriers on GaN are 2.3 eV for holes and 0.1 for electrons, against a measured 1.2 and 2.8 (Supardan and colleagues, 2019)."], "against_photoemission": "This very pair wasn't compared. In the check's La₂O₃ on GaN, the barrier for holes is 0.97 eV below one group's measured value. Nitrogen moves the valence edge, and this design may miss by another amount.", "quench_ps": 13.8, "partly_crystallised": false, "strongest_bragg_peak_of_the_cations": 0.438, "barriers_ev": {"electrons": 0.67, "holes": -0.235}, "r2scan_gap_at_one_k_point_ev": 1.496, "largest_force_left_ev_angstrom": 0.2, "structure_from_learned_potential": {"lattice_angstrom": [[9.567, 5.524, 0.0], [-9.567, 5.524, 0.0], [0.0, 0.0, 49.639]], "sites_fractional": [["Ga", 0.0043, 0.4984, 0.5676], ["Ga", 0.1584, 0.825, 0.567], ["Ga", 0.0002, 0.0079, 0.5673], ["Ga", 0.1627, 0.3276, 0.558], ["Ga", 0.3421, 0.6691, 0.5664], ["Ga", 0.3425, 0.1638, 0.5678], ["Ga", 0.4984, 0.4966, 0.557], ["Ga", 0.6799, 0.8238, 0.5655], ["Ga", 0.4987, 0.9917, 0.5677], ["Ga", 0.6761, 0.3506, 0.5645], ["Ga", 0.8246, 0.6821, 0.5652], ["Ga", 0.8234, 0.1645, 0.566], ["N", 0.1718, 0.6651, 0.5535], ["N", 0.3307, 0.9916, 0.5539], ["N", 0.1755, 0.1668, 0.5526], ["N", 0.3303, 0.4973, 0.552], ["N", 0.5108, 0.8323, 0.5533], ["N", 0.4997, 0.3306, 0.5517], ["N", 0.6593, 0.6584, 0.5474], ["N", 0.8338, 0.0032, 0.5527], ["N", 0.6597, 0.1704, 0.5531], ["N", 0.8458, 0.5163, 0.5533], ["N", 0.0004, 0.841, 0.5531], ["N", 0.9957, 0.3286, 0.552], ["Ga", 0.167, 0.6668, 0.5138], ["Ga", 0.333, 0.9979, 0.5141], ["Ga", 0.1678, 0.1638, 0.5126], ["Ga", 0.333, 0.5017, 0.5112], ["Ga", 0.5023, 0.8341, 0.5137], ["Ga", 0.4997, 0.3304, 0.512], ["Ga", 0.6679, 0.6678, 0.5099], ["Ga", 0.8337, 0.0007, 0.5134], ["Ga", 0.6648, 0.1662, 0.5136], ["Ga", 0.8358, 0.5032, 0.5135], ["Ga", 0.0008, 0.8347, 0.5136], ["Ga", 0.9969, 0.3328, 0.5123], ["N", 0.0, 0.5, 0.5], ["N", 0.1667, 0.8333, 0.5], ["N", 0.0, 0.0, 0.5], ["N", 0.1667, 0.3333, 0.5], ["N", 0.3333, 0.6667, 0.5], ["N", 0.3333, 0.1667, 0.5], ["N", 0.5, 0.5, 0.5], ["N", 0.6667, 0.8333, 0.5], ["N", 0.5, 0.0, 0.5], ["N", 0.6667, 0.3333, 0.5], ["N", 0.8333, 0.6667, 0.5], ["N", 0.8333, 0.1667, 0.5], ["Ga", 0.0, 0.5, 0.4606], ["Ga", 0.1667, 0.8333, 0.4606], ["Ga", 0.0, 0.0, 0.4606], ["Ga", 0.1667, 0.3333, 0.4606], ["Ga", 0.3333, 0.6667, 0.4606], ["Ga", 0.3333, 0.1667, 0.4606], ["Ga", 0.5, 0.5, 0.4606], ["Ga", 0.6667, 0.8333, 0.4606], ["Ga", 0.5, 0.0, 0.4606], ["Ga", 0.6667, 0.3333, 0.4606], ["Ga", 0.8333, 0.6667, 0.4606], ["Ga", 0.8333, 0.1667, 0.4606], ["N", 0.1667, 0.6667, 0.4477], ["N", 0.3333, 1.0, 0.4477], ["N", 0.1667, 0.1667, 0.4477], ["N", 0.3333, 0.5, 0.4477], ["N", 0.5, 0.8333, 0.4477], ["N", 0.5, 0.3333, 0.4477], ["N", 0.6667, 0.6667, 0.4477], ["N", 0.8333, 1.0, 0.4477], ["N", 0.6667, 0.1667, 0.4477], ["N", 0.8333, 0.5, 0.4477], ["N", 0.0, 0.8333, 0.4477], ["N", 1.0, 0.3333, 0.4477], ["Ga", 0.1667, 0.6667, 0.4083], ["Ga", 0.3333, 1.0, 0.4083], ["Ga", 0.1667, 0.1667, 0.4083], ["Ga", 0.3333, 0.5, 0.4083], ["Ga", 0.5, 0.8333, 0.4083], ["Ga", 0.5, 0.3333, 0.4083], ["Ga", 0.6667, 0.6667, 0.4083], ["Ga", 0.8333, 1.0, 0.4083], ["Ga", 0.6667, 0.1667, 0.4083], ["Ga", 0.8333, 0.5, 0.4083], ["Ga", 0.0, 0.8333, 0.4083], ["Ga", 1.0, 0.3333, 0.4083], ["N", 0.0, 0.5, 0.3954], ["N", 0.1667, 0.8333, 0.3954], ["N", 0.0, 0.0, 0.3954], ["N", 0.1667, 0.3333, 0.3954], ["N", 0.3333, 0.6667, 0.3954], ["N", 0.3333, 0.1667, 0.3954], ["N", 0.5, 0.5, 0.3954], ["N", 0.6667, 0.8333, 0.3954], ["N", 0.5, 0.0, 0.3954], ["N", 0.6667, 0.3333, 0.3954], ["N", 0.8333, 0.6667, 0.3954], ["N", 0.8333, 0.1667, 0.3954], ["Ga", 0.0, 0.5, 0.356], ["Ga", 0.1667, 0.8333, 0.356], ["Ga", 0.0, 0.0, 0.356], ["Ga", 0.1667, 0.3333, 0.356], ["Ga", 0.3333, 0.6667, 0.356], ["Ga", 0.3333, 0.1667, 0.356], ["Ga", 0.5, 0.5, 0.356], ["Ga", 0.6667, 0.8333, 0.356], ["Ga", 0.5, 0.0, 0.356], ["Ga", 0.6667, 0.3333, 0.356], ["Ga", 0.8333, 0.6667, 0.356], ["Ga", 0.8333, 0.1667, 0.356], ["N", 0.1667, 0.6667, 0.3431], ["N", 0.3333, 1.0, 0.3431], ["N", 0.1667, 0.1667, 0.3431], ["N", 0.3333, 0.5, 0.3431], ["N", 0.5, 0.8333, 0.3431], ["N", 0.5, 0.3333, 0.3431], ["N", 0.6667, 0.6667, 0.3431], ["N", 0.8333, 1.0, 0.3431], ["N", 0.6667, 0.1667, 0.3431], ["N", 0.8333, 0.5, 0.3431], ["N", 0.0, 0.8333, 0.3431], ["N", 1.0, 0.3333, 0.3431], ["H", 0.3333, 1.0, 0.3225], ["H", 0.1667, 0.1667, 0.3225], ["H", 0.3333, 0.5, 0.3225], ["H", 0.5, 0.8333, 0.3225], ["H", 0.6667, 0.6667, 0.3225], ["H", 0.6667, 0.1667, 0.3225], ["H", 0.8333, 0.5, 0.3225], ["H", 0.0, 0.8333, 0.3225], ["H", 1.0, 0.3333, 0.3225], ["Ga", 1.0, 0.4996, 0.9991], ["Ga", 0.1695, 0.8359, 0.9998], ["Ga", 0.9797, 0.9795, 0.9998], ["Ga", 0.1643, 0.328, 0.0067], ["Ga", 0.3387, 0.6645, 0.0], ["Ga", 0.3315, 0.1624, 0.9961], ["Ga", 0.5036, 0.496, 0.0], ["Ga", 0.6852, 0.8273, 0.0026], ["Ga", 0.5087, 0.994, 0.9983], ["Ga", 0.668, 0.3337, 0.999], ["Ga", 0.8354, 0.6841, 0.0005], ["Ga", 0.8353, 0.1624, 0.0001], ["N", 0.17, 0.6663, 0.0118], ["N", 0.3411, 0.0003, 0.0109], ["N", 0.1589, 0.1554, 0.0101], ["N", 0.3338, 0.4943, 0.0128], ["N", 0.5096, 0.8285, 0.0121], ["N", 0.4962, 0.3259, 0.012], ["N", 0.6623, 0.6557, 0.0159], ["N", 0.8338, 0.003, 0.0159], ["N", 0.6703, 0.1674, 0.012], ["N", 0.835, 0.5071, 0.0107], ["N", 0.0084, 0.834, 0.0151], ["N", 0.9994, 0.3333, 0.0132], ["Ga", 0.1668, 0.667, 0.0517], ["Ga", 0.3348, 0.0003, 0.0511], ["Ga", 0.166, 0.1625, 0.0521], ["Ga", 0.3356, 0.5013, 0.0529], ["Ga", 0.5018, 0.8336, 0.0519], ["Ga", 0.4995, 0.332, 0.0515], ["Ga", 0.6663, 0.6653, 0.0539], ["Ga", 0.8336, 0.0008, 0.0538], ["Ga", 0.6667, 0.1665, 0.0517], ["Ga", 0.8332, 0.5014, 0.0514], ["Ga", 0.0011, 0.833, 0.0533], ["Ga", 0.998, 0.3333, 0.053], ["N", 0.0, 0.5, 0.0652], ["N", 0.1667, 0.8333, 0.0652], ["N", 0.0, 0.0, 0.0652], ["N", 0.1667, 0.3333, 0.0652], ["N", 0.3333, 0.6667, 0.0652], ["N", 0.3333, 0.1667, 0.0652], ["N", 0.5, 0.5, 0.0652], ["N", 0.6667, 0.8333, 0.0652], ["N", 0.5, 0.0, 0.0652], ["N", 0.6667, 0.3333, 0.0652], ["N", 0.8333, 0.6667, 0.0652], ["N", 0.8333, 0.1667, 0.0652], ["Ga", 0.0, 0.5, 0.1046], ["Ga", 0.1667, 0.8333, 0.1046], ["Ga", 0.0, 0.0, 0.1046], ["Ga", 0.1667, 0.3333, 0.1046], ["Ga", 0.3333, 0.6667, 0.1046], ["Ga", 0.3333, 0.1667, 0.1046], ["Ga", 0.5, 0.5, 0.1046], ["Ga", 0.6667, 0.8333, 0.1046], ["Ga", 0.5, 0.0, 0.1046], ["Ga", 0.6667, 0.3333, 0.1046], ["Ga", 0.8333, 0.6667, 0.1046], ["Ga", 0.8333, 0.1667, 0.1046], ["N", 0.1667, 0.6667, 0.1175], ["N", 0.3333, 1.0, 0.1175], ["N", 0.1667, 0.1667, 0.1175], ["N", 0.3333, 0.5, 0.1175], ["N", 0.5, 0.8333, 0.1175], ["N", 0.5, 0.3333, 0.1175], ["N", 0.6667, 0.6667, 0.1175], ["N", 0.8333, 1.0, 0.1175], ["N", 0.6667, 0.1667, 0.1175], ["N", 0.8333, 0.5, 0.1175], ["N", 0.0, 0.8333, 0.1175], ["N", 1.0, 0.3333, 0.1175], ["Ga", 0.1667, 0.6667, 0.157], ["Ga", 0.3333, 1.0, 0.157], ["Ga", 0.1667, 0.1667, 0.157], ["Ga", 0.3333, 0.5, 0.157], ["Ga", 0.5, 0.8333, 0.157], ["Ga", 0.5, 0.3333, 0.157], ["Ga", 0.6667, 0.6667, 0.157], ["Ga", 0.8333, 1.0, 0.157], ["Ga", 0.6667, 0.1667, 0.157], ["Ga", 0.8333, 0.5, 0.157], ["Ga", 0.0, 0.8333, 0.157], ["Ga", 1.0, 0.3333, 0.157], ["N", 0.0, 0.5, 0.1699], ["N", 0.1667, 0.8333, 0.1699], ["N", 0.0, 0.0, 0.1699], ["N", 0.1667, 0.3333, 0.1699], ["N", 0.3333, 0.6667, 0.1699], ["N", 0.3333, 0.1667, 0.1699], ["N", 0.5, 0.5, 0.1699], ["N", 0.6667, 0.8333, 0.1699], ["N", 0.5, 0.0, 0.1699], ["N", 0.6667, 0.3333, 0.1699], ["N", 0.8333, 0.6667, 0.1699], ["N", 0.8333, 0.1667, 0.1699], ["Ga", 0.0, 0.5, 0.2093], ["Ga", 0.1667, 0.8333, 0.2093], ["Ga", 0.0, 0.0, 0.2093], ["Ga", 0.1667, 0.3333, 0.2093], ["Ga", 0.3333, 0.6667, 0.2093], ["Ga", 0.3333, 0.1667, 0.2093], ["Ga", 0.5, 0.5, 0.2093], ["Ga", 0.6667, 0.8333, 0.2093], ["Ga", 0.5, 0.0, 0.2093], ["Ga", 0.6667, 0.3333, 0.2093], ["Ga", 0.8333, 0.6667, 0.2093], ["Ga", 0.8333, 0.1667, 0.2093], ["N", 0.1667, 0.6667, 0.2222], ["N", 0.3333, 1.0, 0.2222], ["N", 0.1667, 0.1667, 0.2222], ["N", 0.3333, 0.5, 0.2222], ["N", 0.5, 0.8333, 0.2222], ["N", 0.5, 0.3333, 0.2222], ["N", 0.6667, 0.6667, 0.2222], ["N", 0.8333, 1.0, 0.2222], ["N", 0.6667, 0.1667, 0.2222], ["N", 0.8333, 0.5, 0.2222], ["N", 0.0, 0.8333, 0.2222], ["N", 1.0, 0.3333, 0.2222], ["H", 0.3333, 1.0, 0.2427], ["H", 0.1667, 0.1667, 0.2427], ["H", 0.3333, 0.5, 0.2427], ["H", 0.5, 0.8333, 0.2427], ["H", 0.6667, 0.6667, 0.2427], ["H", 0.6667, 0.1667, 0.2427], ["H", 0.8333, 0.5, 0.2427], ["H", 0.0, 0.8333, 0.2427], ["H", 1.0, 0.3333, 0.2427], ["La", 0.1961, 0.6424, 0.6286], ["O", 0.7545, 0.4463, 0.6586], ["La", 0.1283, 0.0058, 0.7636], ["O", 0.3203, 0.5358, 0.8296], ["O", 0.0771, 0.468, 0.7909], ["La", 0.4539, 0.0861, 0.8121], ["La", 0.5181, 0.3234, 0.871], ["N", 0.8329, 0.8328, 0.9743], ["O", 0.3929, 0.4468, 0.698], ["O", 0.8777, 0.3013, 0.7299], ["La", 0.8221, 0.636, 0.6272], ["La", 0.2963, 0.8829, 0.8737], ["O", 0.2977, 0.0077, 0.6684], ["O", 0.146, 0.8381, 0.9627], ["Ca", 0.6998, 0.9293, 0.9453], ["La", 0.7883, 0.6882, 0.7531], ["O", 0.9893, 0.806, 0.659], ["O", 0.3381, 0.655, 0.9633], ["N", 0.1367, 0.6468, 0.8548], ["O", 0.3727, 0.6613, 0.6027], ["N", 0.8303, 0.006, 0.8421], ["La", 0.7444, 0.1461, 0.8692], ["La", 0.1675, 0.674, 0.9396], ["La", 0.2825, 0.1974, 0.6907], ["O", 0.7993, 0.1782, 0.6022], ["O", 0.6888, 0.4001, 0.6004], ["Ca", 0.7036, 0.4932, 0.8155], ["O", 0.7726, 0.0413, 0.9062], ["La", 0.6437, 0.2599, 0.7413], ["O", 0.9664, 0.3565, 0.8827], ["La", 0.1097, 0.0903, 0.8397], ["O", 0.0334, 0.4717, 0.6029], ["La", 0.9311, 0.2965, 0.931], ["Ca", 0.9809, 0.8466, 0.9383], ["O", 0.4687, 0.396, 0.9107], ["O", 0.6125, 0.0252, 0.7261], ["O", 0.6703, 0.334, 0.9618], ["O", 0.5366, 0.5252, 0.964], ["N", 0.7545, 0.7597, 0.5958], ["La", 0.5916, 0.8217, 0.6283], ["La", 0.7971, 0.8506, 0.8819], ["O", 0.1747, 0.3785, 0.9214], ["O", 0.622, 0.618, 0.7903], ["La", 0.8918, 0.3862, 0.6841], ["O", 0.0915, 0.1203, 0.6593], ["O", 0.3544, 0.0876, 0.8994], ["La", 0.5024, 0.1415, 0.9373], ["La", 0.2927, 0.5951, 0.6974], ["O", 0.867, 0.9226, 0.7704], ["La", 0.8685, 0.9211, 0.6785], ["O", 0.7233, 0.0924, 0.7817], ["O", 0.1172, 0.7899, 0.6039], ["N", 0.1096, 0.0305, 0.7185], ["La", 0.8715, 0.2935, 0.8047], ["La", 0.9782, 0.2149, 0.6309], ["La", 0.12, 0.8262, 0.699], ["La", 0.6952, 0.8876, 0.8039], ["O", 0.5082, 0.9761, 0.6049], ["La", 0.2207, 0.1901, 0.9145], ["O", 0.7881, 0.4158, 0.7801], ["O", 0.7419, 0.7521, 0.713], ["O", 0.6869, 0.3188, 0.9019], ["O", 0.2374, 0.9699, 0.8328], ["O", 0.4805, 0.3212, 0.8211], ["O", 0.1802, 0.1934, 0.7983], ["La", 0.9017, 0.5305, 0.8736], ["La", 0.5073, 0.0028, 0.6835], ["O", 0.7173, 0.5687, 0.8611], ["O", 0.3771, 0.161, 0.6041], ["O", 0.0025, 0.4778, 0.9621], ["O", 0.039, 0.7622, 0.7525], ["La", 0.1691, 0.0007, 0.6283], ["O", 0.0656, 0.586, 0.7028], ["O", 0.755, 0.4929, 0.7248], ["O", 0.3839, 0.057, 0.7664], ["O", 0.7616, 0.338, 0.8393], ["O", 0.2449, 0.2638, 0.8681], ["O", 0.8598, 0.138, 0.9641], ["O", 0.3253, 0.1651, 0.9587], ["La", 0.697, 0.5117, 0.9333], ["O", 0.5308, 0.9822, 0.9613], ["O", 0.5094, 0.0398, 0.8556], ["O", 0.3318, 0.8388, 0.7092], ["La", 0.424, 0.8702, 0.7525], ["O", 0.4533, 0.8608, 0.8012], ["La", 0.3701, 0.4245, 0.7986], ["La", 0.2296, 0.6699, 0.8125], ["La", 0.6305, 0.525, 0.6895], ["O", 0.9408, 0.6451, 0.9174], ["O", 0.6702, 0.7303, 0.9186], ["La", 0.6121, 0.2003, 0.6218], ["O", 0.0946, 0.4386, 0.6603], ["O", 0.2766, 0.6276, 0.7468], ["O", 0.5281, 0.2263, 0.7005], ["O", 0.6929, 0.7045, 0.6549], ["O", 0.4064, 0.7511, 0.6606], ["O", 0.3174, 0.6954, 0.902], ["O", 0.0217, 0.9677, 0.8978], ["Ca", 0.8229, 0.0768, 0.7427], ["La", 0.2065, 0.4839, 0.8734], ["N", 0.7539, 0.0474, 0.6587], ["La", 0.0204, 0.5344, 0.7495], ["La", 0.426, 0.5759, 0.9301], ["O", 0.0326, 0.0735, 0.6023]]}, "structure_after_r2scan": {"lattice_angstrom": [[9.567, 5.524, 0.0], [-9.567, 5.524, 0.0], [0.0, 0.0, 49.639]], "sites_fractional": [["Ga", 0.0038, 0.498, 0.5671], ["Ga", 0.1575, 0.8289, 0.567], ["Ga", 0.9988, 0.0138, 0.5667], ["Ga", 0.1593, 0.325, 0.5601], ["Ga", 0.3394, 0.6699, 0.5668], ["Ga", 0.3389, 0.1646, 0.5675], ["Ga", 0.4982, 0.498, 0.558], ["Ga", 0.6788, 0.8255, 0.5658], ["Ga", 0.497, 0.9945, 0.5669], ["Ga", 0.6752, 0.3515, 0.5648], ["Ga", 0.8252, 0.6846, 0.5657], ["Ga", 0.821, 0.1656, 0.5661], ["N", 0.1702, 0.6674, 0.5536], ["N", 0.3293, 0.9935, 0.5535], ["N", 0.1753, 0.1681, 0.5516], ["N", 0.3282, 0.4971, 0.5529], ["N", 0.5089, 0.8329, 0.5535], ["N", 0.4991, 0.3319, 0.5518], ["N", 0.6587, 0.6594, 0.5477], ["N", 0.8308, 0.0045, 0.5523], ["N", 0.6585, 0.1721, 0.5527], ["N", 0.8449, 0.5171, 0.5534], ["N", 0.9993, 0.8443, 0.5531], ["N", 0.9942, 0.3283, 0.5518], ["Ga", 0.1669, 0.6673, 0.514], ["Ga", 0.3327, 0.9984, 0.5141], ["Ga", 0.168, 0.1649, 0.5126], ["Ga", 0.3321, 0.501, 0.512], ["Ga", 0.5022, 0.834, 0.5139], ["Ga", 0.4996, 0.3308, 0.5124], ["Ga", 0.6676, 0.6675, 0.5102], ["Ga", 0.8333, 0.0009, 0.5134], ["Ga", 0.6649, 0.1667, 0.5136], ["Ga", 0.8358, 0.5034, 0.5138], ["Ga", 0.0005, 0.8353, 0.5137], ["Ga", 0.9973, 0.3325, 0.5125], ["N", 0.0, 0.5, 0.5], ["N", 0.1667, 0.8333, 0.5], ["N", 0.0, 0.0, 0.5], ["N", 0.1667, 0.3333, 0.5], ["N", 0.3333, 0.6667, 0.5], ["N", 0.3333, 0.1667, 0.5], ["N", 0.5, 0.5, 0.5], ["N", 0.6667, 0.8333, 0.5], ["N", 0.5, 0.0, 0.5], ["N", 0.6667, 0.3333, 0.5], ["N", 0.8333, 0.6667, 0.5], ["N", 0.8333, 0.1667, 0.5], ["Ga", 0.0, 0.5, 0.4606], ["Ga", 0.1667, 0.8333, 0.4606], ["Ga", 0.0, 0.0, 0.4606], ["Ga", 0.1667, 0.3333, 0.4606], ["Ga", 0.3333, 0.6667, 0.4606], ["Ga", 0.3333, 0.1667, 0.4606], ["Ga", 0.5, 0.5, 0.4606], ["Ga", 0.6667, 0.8333, 0.4606], ["Ga", 0.5, 0.0, 0.4606], ["Ga", 0.6667, 0.3333, 0.4606], ["Ga", 0.8333, 0.6667, 0.4606], ["Ga", 0.8333, 0.1667, 0.4606], ["N", 0.1667, 0.6667, 0.4477], ["N", 0.3333, 1.0, 0.4477], ["N", 0.1667, 0.1667, 0.4477], ["N", 0.3333, 0.5, 0.4477], ["N", 0.5, 0.8333, 0.4477], ["N", 0.5, 0.3333, 0.4477], ["N", 0.6667, 0.6667, 0.4477], ["N", 0.8333, 1.0, 0.4477], ["N", 0.6667, 0.1667, 0.4477], ["N", 0.8333, 0.5, 0.4477], ["N", 0.0, 0.8333, 0.4477], ["N", 1.0, 0.3333, 0.4477], ["Ga", 0.1667, 0.6667, 0.4083], ["Ga", 0.3333, 1.0, 0.4083], ["Ga", 0.1667, 0.1667, 0.4083], ["Ga", 0.3333, 0.5, 0.4083], ["Ga", 0.5, 0.8333, 0.4083], ["Ga", 0.5, 0.3333, 0.4083], ["Ga", 0.6667, 0.6667, 0.4083], ["Ga", 0.8333, 1.0, 0.4083], ["Ga", 0.6667, 0.1667, 0.4083], ["Ga", 0.8333, 0.5, 0.4083], ["Ga", 0.0, 0.8333, 0.4083], ["Ga", 1.0, 0.3333, 0.4083], ["N", 0.0, 0.5, 0.3954], ["N", 0.1667, 0.8333, 0.3954], ["N", 0.0, 0.0, 0.3954], ["N", 0.1667, 0.3333, 0.3954], ["N", 0.3333, 0.6667, 0.3954], ["N", 0.3333, 0.1667, 0.3954], ["N", 0.5, 0.5, 0.3954], ["N", 0.6667, 0.8333, 0.3954], ["N", 0.5, 0.0, 0.3954], ["N", 0.6667, 0.3333, 0.3954], ["N", 0.8333, 0.6667, 0.3954], ["N", 0.8333, 0.1667, 0.3954], ["Ga", 0.0, 0.5, 0.356], ["Ga", 0.1667, 0.8333, 0.356], ["Ga", 0.0, 0.0, 0.356], ["Ga", 0.1667, 0.3333, 0.356], ["Ga", 0.3333, 0.6667, 0.356], ["Ga", 0.3333, 0.1667, 0.356], ["Ga", 0.5, 0.5, 0.356], ["Ga", 0.6667, 0.8333, 0.356], ["Ga", 0.5, 0.0, 0.356], ["Ga", 0.6667, 0.3333, 0.356], ["Ga", 0.8333, 0.6667, 0.356], ["Ga", 0.8333, 0.1667, 0.356], ["N", 0.1667, 0.6667, 0.3431], ["N", 0.3333, 1.0, 0.3431], ["N", 0.1667, 0.1667, 0.3431], ["N", 0.3333, 0.5, 0.3431], ["N", 0.5, 0.8333, 0.3431], ["N", 0.5, 0.3333, 0.3431], ["N", 0.6667, 0.6667, 0.3431], ["N", 0.8333, 1.0, 0.3431], ["N", 0.6667, 0.1667, 0.3431], ["N", 0.8333, 0.5, 0.3431], ["N", 0.0, 0.8333, 0.3431], ["N", 1.0, 0.3333, 0.3431], ["H", 0.3333, 1.0, 0.3225], ["H", 0.1667, 0.1667, 0.3225], ["H", 0.3333, 0.5, 0.3225], ["H", 0.5, 0.8333, 0.3225], ["H", 0.6667, 0.6667, 0.3225], ["H", 0.6667, 0.1667, 0.3225], ["H", 0.8333, 0.5, 0.3225], ["H", 0.0, 0.8333, 0.3225], ["H", 1.0, 0.3333, 0.3225], ["Ga", 0.998, 0.5021, 0.9999], ["Ga", 0.1668, 0.8369, 0.9995], ["Ga", 0.9768, 0.9802, 0.9999], ["Ga", 0.1624, 0.3295, 0.0061], ["Ga", 0.3349, 0.6661, 0.9999], ["Ga", 0.3304, 0.1642, 0.9959], ["Ga", 0.5007, 0.4977, 0.9998], ["Ga", 0.6827, 0.8279, 0.0022], ["Ga", 0.5064, 0.9954, 0.999], ["Ga", 0.6667, 0.3337, 0.9984], ["Ga", 0.8331, 0.6852, 0.0006], ["Ga", 0.8359, 0.1645, 0.0], ["N", 0.168, 0.6685, 0.0124], ["N", 0.3386, 0.0014, 0.0111], ["N", 0.1577, 0.1569, 0.0102], ["N", 0.3316, 0.4961, 0.0128], ["N", 0.5073, 0.8288, 0.0122], ["N", 0.4957, 0.3278, 0.0117], ["N", 0.6601, 0.6566, 0.0159], ["N", 0.8315, 0.0038, 0.016], ["N", 0.67, 0.1688, 0.0122], ["N", 0.8314, 0.5073, 0.0111], ["N", 0.0062, 0.8351, 0.0152], ["N", 0.9986, 0.3353, 0.0135], ["Ga", 0.1667, 0.6675, 0.0518], ["Ga", 0.3343, 0.0004, 0.051], ["Ga", 0.1657, 0.1627, 0.0517], ["Ga", 0.3352, 0.5014, 0.0527], ["Ga", 0.5017, 0.8334, 0.0518], ["Ga", 0.4995, 0.3323, 0.0512], ["Ga", 0.6661, 0.6654, 0.0537], ["Ga", 0.8332, 0.0008, 0.0537], ["Ga", 0.6669, 0.1669, 0.0515], ["Ga", 0.8322, 0.5014, 0.0513], ["Ga", 0.001, 0.8331, 0.0532], ["Ga", 0.998, 0.3334, 0.053], ["N", 0.0, 0.5, 0.0652], ["N", 0.1667, 0.8333, 0.0652], ["N", 0.0, 0.0, 0.0652], ["N", 0.1667, 0.3333, 0.0652], ["N", 0.3333, 0.6667, 0.0652], ["N", 0.3333, 0.1667, 0.0652], ["N", 0.5, 0.5, 0.0652], ["N", 0.6667, 0.8333, 0.0652], ["N", 0.5, 0.0, 0.0652], ["N", 0.6667, 0.3333, 0.0652], ["N", 0.8333, 0.6667, 0.0652], ["N", 0.8333, 0.1667, 0.0652], ["Ga", 0.0, 0.5, 0.1046], ["Ga", 0.1667, 0.8333, 0.1046], ["Ga", 0.0, 0.0, 0.1046], ["Ga", 0.1667, 0.3333, 0.1046], ["Ga", 0.3333, 0.6667, 0.1046], ["Ga", 0.3333, 0.1667, 0.1046], ["Ga", 0.5, 0.5, 0.1046], ["Ga", 0.6667, 0.8333, 0.1046], ["Ga", 0.5, 0.0, 0.1046], ["Ga", 0.6667, 0.3333, 0.1046], ["Ga", 0.8333, 0.6667, 0.1046], ["Ga", 0.8333, 0.1667, 0.1046], ["N", 0.1667, 0.6667, 0.1175], ["N", 0.3333, 1.0, 0.1175], ["N", 0.1667, 0.1667, 0.1175], ["N", 0.3333, 0.5, 0.1175], ["N", 0.5, 0.8333, 0.1175], ["N", 0.5, 0.3333, 0.1175], ["N", 0.6667, 0.6667, 0.1175], ["N", 0.8333, 1.0, 0.1175], ["N", 0.6667, 0.1667, 0.1175], ["N", 0.8333, 0.5, 0.1175], ["N", 0.0, 0.8333, 0.1175], ["N", 1.0, 0.3333, 0.1175], ["Ga", 0.1667, 0.6667, 0.157], ["Ga", 0.3333, 1.0, 0.157], ["Ga", 0.1667, 0.1667, 0.157], ["Ga", 0.3333, 0.5, 0.157], ["Ga", 0.5, 0.8333, 0.157], ["Ga", 0.5, 0.3333, 0.157], ["Ga", 0.6667, 0.6667, 0.157], ["Ga", 0.8333, 1.0, 0.157], ["Ga", 0.6667, 0.1667, 0.157], ["Ga", 0.8333, 0.5, 0.157], ["Ga", 0.0, 0.8333, 0.157], ["Ga", 1.0, 0.3333, 0.157], ["N", 0.0, 0.5, 0.1699], ["N", 0.1667, 0.8333, 0.1699], ["N", 0.0, 0.0, 0.1699], ["N", 0.1667, 0.3333, 0.1699], ["N", 0.3333, 0.6667, 0.1699], ["N", 0.3333, 0.1667, 0.1699], ["N", 0.5, 0.5, 0.1699], ["N", 0.6667, 0.8333, 0.1699], ["N", 0.5, 0.0, 0.1699], ["N", 0.6667, 0.3333, 0.1699], ["N", 0.8333, 0.6667, 0.1699], ["N", 0.8333, 0.1667, 0.1699], ["Ga", 0.0, 0.5, 0.2093], ["Ga", 0.1667, 0.8333, 0.2093], ["Ga", 0.0, 0.0, 0.2093], ["Ga", 0.1667, 0.3333, 0.2093], ["Ga", 0.3333, 0.6667, 0.2093], ["Ga", 0.3333, 0.1667, 0.2093], ["Ga", 0.5, 0.5, 0.2093], ["Ga", 0.6667, 0.8333, 0.2093], ["Ga", 0.5, 0.0, 0.2093], ["Ga", 0.6667, 0.3333, 0.2093], ["Ga", 0.8333, 0.6667, 0.2093], ["Ga", 0.8333, 0.1667, 0.2093], ["N", 0.1667, 0.6667, 0.2222], ["N", 0.3333, 1.0, 0.2222], ["N", 0.1667, 0.1667, 0.2222], ["N", 0.3333, 0.5, 0.2222], ["N", 0.5, 0.8333, 0.2222], ["N", 0.5, 0.3333, 0.2222], ["N", 0.6667, 0.6667, 0.2222], ["N", 0.8333, 1.0, 0.2222], ["N", 0.6667, 0.1667, 0.2222], ["N", 0.8333, 0.5, 0.2222], ["N", 0.0, 0.8333, 0.2222], ["N", 1.0, 0.3333, 0.2222], ["H", 0.3333, 1.0, 0.2427], ["H", 0.1667, 0.1667, 0.2427], ["H", 0.3333, 0.5, 0.2427], ["H", 0.5, 0.8333, 0.2427], ["H", 0.6667, 0.6667, 0.2427], ["H", 0.6667, 0.1667, 0.2427], ["H", 0.8333, 0.5, 0.2427], ["H", 0.0, 0.8333, 0.2427], ["H", 1.0, 0.3333, 0.2427], ["La", 0.1816, 0.6516, 0.6282], ["O", 0.7187, 0.4493, 0.6604], ["La", 0.0921, 0.016, 0.7635], ["O", 0.2915, 0.5438, 0.8306], ["O", 0.0407, 0.4729, 0.7918], ["La", 0.4283, 0.0914, 0.8118], ["La", 0.4774, 0.2949, 0.8711], ["N", 0.8284, 0.8338, 0.9748], ["O", 0.358, 0.4558, 0.6978], ["O", 0.8358, 0.305, 0.7313], ["La", 0.7966, 0.6396, 0.6292], ["La", 0.2733, 0.8852, 0.874], ["O", 0.2695, 0.0212, 0.6681], ["O", 0.1368, 0.8363, 0.9627], ["Ca", 0.698, 0.9399, 0.9448], ["La", 0.7557, 0.699, 0.7538], ["O", 0.9662, 0.8151, 0.6583], ["O", 0.3246, 0.659, 0.9634], ["N", 0.1084, 0.6478, 0.8564], ["O", 0.3627, 0.6665, 0.6033], ["N", 0.8007, 0.9967, 0.844], ["La", 0.7219, 0.1435, 0.8696], ["La", 0.1503, 0.6693, 0.9388], ["La", 0.2502, 0.206, 0.6913], ["O", 0.7878, 0.1778, 0.6018], ["O", 0.683, 0.4015, 0.6005], ["Ca", 0.6743, 0.5075, 0.8167], ["O", 0.7161, 0.086, 0.913], ["La", 0.6016, 0.2657, 0.7429], ["O", 0.9392, 0.3508, 0.8824], ["La", 0.0795, 0.0933, 0.8402], ["O", 0.036, 0.4663, 0.602], ["La", 0.9026, 0.3017, 0.9318], ["Ca", 0.9672, 0.8451, 0.9382], ["O", 0.4501, 0.4102, 0.9083], ["O", 0.5688, 0.0294, 0.728], ["O", 0.6684, 0.3288, 0.9611], ["O", 0.5241, 0.5283, 0.9638], ["N", 0.7554, 0.7656, 0.5955], ["La", 0.5687, 0.8326, 0.6298], ["La", 0.7836, 0.8284, 0.879], ["O", 0.1586, 0.3915, 0.9217], ["O", 0.5889, 0.6295, 0.7911], ["La", 0.8539, 0.3856, 0.6853], ["O", 0.0635, 0.1281, 0.6583], ["O", 0.3356, 0.0933, 0.9001], ["La", 0.4987, 0.134, 0.9361], ["La", 0.2523, 0.599, 0.6978], ["O", 0.8283, 0.9314, 0.7713], ["La", 0.8413, 0.9339, 0.679], ["O", 0.6817, 0.0997, 0.7846], ["O", 0.1135, 0.7989, 0.6037], ["N", 0.0715, 0.0355, 0.7181], ["La", 0.8344, 0.3035, 0.8061], ["La", 0.9716, 0.2386, 0.6301], ["La", 0.0828, 0.8311, 0.6993], ["La", 0.6588, 0.888, 0.8052], ["O", 0.4976, 0.9807, 0.6039], ["La", 0.2015, 0.1981, 0.9164], ["O", 0.752, 0.4241, 0.7819], ["O", 0.7155, 0.7619, 0.7129], ["O", 0.6603, 0.329, 0.9021], ["O", 0.2148, 0.9793, 0.8348], ["O", 0.4519, 0.3306, 0.8225], ["O", 0.1466, 0.1988, 0.7991], ["La", 0.8763, 0.5301, 0.8734], ["La", 0.4749, 0.011, 0.6845], ["O", 0.7459, 0.6304, 0.8567], ["O", 0.3614, 0.1616, 0.6041], ["O", 0.9918, 0.4825, 0.9634], ["O", 0.0071, 0.7716, 0.7543], ["La", 0.1458, 0.0072, 0.6284], ["O", 0.0234, 0.5885, 0.7038], ["O", 0.7165, 0.5017, 0.7268], ["O", 0.3479, 0.0682, 0.7671], ["O", 0.7196, 0.3428, 0.8415], ["O", 0.2144, 0.2628, 0.8695], ["O", 0.8694, 0.1436, 0.9644], ["O", 0.3241, 0.1683, 0.9587], ["La", 0.6733, 0.505, 0.9329], ["O", 0.5285, 0.9838, 0.9625], ["O", 0.4853, 0.0512, 0.8566], ["O", 0.2934, 0.8413, 0.7084], ["La", 0.3743, 0.8718, 0.7528], ["O", 0.4135, 0.8657, 0.8013], ["La", 0.3396, 0.4292, 0.8], ["La", 0.1945, 0.6728, 0.8137], ["La", 0.5966, 0.5332, 0.6907], ["O", 0.9179, 0.6427, 0.9176], ["O", 0.659, 0.7445, 0.9181], ["La", 0.5952, 0.1999, 0.6223], ["O", 0.0655, 0.4494, 0.6609], ["O", 0.2354, 0.6304, 0.746], ["O", 0.4902, 0.2386, 0.7026], ["O", 0.6684, 0.7143, 0.6551], ["O", 0.3781, 0.7627, 0.66], ["O", 0.3058, 0.7033, 0.9021], ["O", 0.0001, 0.9788, 0.901], ["Ca", 0.778, 0.0819, 0.7447], ["La", 0.1818, 0.4829, 0.8743], ["N", 0.7155, 0.0586, 0.6599], ["La", 0.9805, 0.5391, 0.7506], ["La", 0.4162, 0.5887, 0.9291], ["O", 0.0358, 0.1069, 0.5996]]}, "definitions": "The barrier for holes is the channel's valence edge less the insulator's, and that for electrons is the insulator's conduction edge less the channel's. By our own rule, the glass's valence edge passes over one filled level for every 20 anions, which in oxides usually puts it 0.2 to 0.7 eV under the highest, and with nitrogen can put it further. Its conduction edge passes over up to as many empty levels that are spread over fewer than ten atoms.", "run_times": ["r²SCAN and HSE06 on the channel's crystal (4 atoms): 11 s on 16 vCPUs (Intel Xeon).", "melt, quench and vibrations of the glass with PET-MAD, 6 runs (93 atoms): 1,504 to 1,628 s each on 4 vCPUs (AMD EPYC).", "r²SCAN relaxation of the glass in the DFT code, 6 runs (93 atoms): 312 to 1,517 s each on 16 vCPUs (Intel Xeon).", "levels of the glass in the DFT code, once with HSE06 and twice with dielectric-dependent PBE0, 6 runs (93 atoms): 301 to 491 s each on 16 vCPUs (AMD EPYC, Intel Xeon).", "melt and quench of the insulator on the channel with PET-MAD, 10 runs (272 atoms): 555 to 3,339 s each on 16 vCPUs (AMD EPYC, Intel Xeon).", "r²SCAN relaxation of the stack in the DFT code, 10 runs (362 atoms): 483 to 1,519 s each on 16 vCPUs (AMD EPYC, Intel Xeon)."]}